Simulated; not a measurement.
{"formula": "Cs3LaDy2Se6", "space_group": "C2/m", "property": "relaxed structure and formation energy", "method": {"name": "r²SCAN+rVV10", "program": "our DFT code"}, "notes": ["A learned potential took the relaxation's first steps, and DFT finished it. No distortion of lower symmetry was looked for, except any that an order of spins or orbitals brings, so the crystal may be unstable against one.", "The hull is built from a list of measured and predicted phases of these elements, in the same method. Most of those were relaxed by a learned potential and then loosely by DFT, which in a few left the potential's cell as it was.", "A label such as Cs1 counts that element's sites, in the structure's order.", "The formation energy is relative to bcc Cs, double hcp La, hcp Dy (taken without spin, though weak 5d moments would lower that metal by about 20 meV per atom in r²SCAN with 4f frozen) and trigonal Se.", "Our list of phases has no other structure of this formula, so none was compared.", "Dy is calculated as trivalent, with its 4f electrons held in the core, so their moment and levels are left out. Its PAW file is pslibrary's, regenerated with an added f projector that was set by agreement with VASP.", "Holding 4f in the core leaves false steps in formation energy from one lanthanide to the next. The energy above the hull mostly cancels these steps. A frozen 4f shell overstates the lanthanides' contraction. In our r²SCAN tests against measured cells, insulators' volumes were typically 2% too large with Pr or Nd and 1 to 2% too small with Dy to Tm, against 0.5% too large with Y, La or Lu.", "The gap in r²SCAN+rVV10 is usually too narrow, but the 4f levels that are left out, above all Pr's and Tb's, can really lie inside a wide gap, and make the real one narrower still."], "values": {"formation_energy_eV_per_atom": -2.055, "energy_above_hull_meV_per_atom": 8, "band_gap_eV": 2.23, "gap_is_direct": false, "least_direct_gap_eV": 2.55, "density_g_per_cm3": 5.59, "volume_Å3_per_atom": 33.09, "magnetic_order_without_4f_moments": "none", "dimensions_of_bonding": 3, "is_polar": false, "nearest_neighbours_Å": {"Dy–Se": 2.89, "La–Se": 3.01, "Cs–Se": 3.52}, "neighbours": {"Cs1": "6 Se (2 at 3.52 and 4 at 3.61 Å)", "Cs2": "6 Se (2 at 3.54, 2 at 3.60 and 2 at 3.62 Å)", "La": "6 Se at 3.01 Å [LaSe₆ octahedron, angles 85 to 95°]", "Dy": "6 Se at 2.89 Å [DySe₆ octahedron, angles 84 to 93°]", "Se1": "2 Dy at 2.89 Å, 1 La at 3.01 Å and 3 Cs (1 at 3.52 and 2 at 3.60 Å)", "Se2": "2 Dy at 2.89 Å, 1 La at 3.01 Å and 3 Cs (1 at 3.54, 1 at 3.61 and 1 at 3.62 Å)"}, "lowest_mixture_of_other_formulas": [{"formula": "CsDySe2", "space_group": "P6_3/mmc", "share_of_atoms": 0.667, "formation_energy_eV_per_atom": -2.046, "structure_is_by_analogy": true}, {"formula": "CsLaSe2", "space_group": "R-3m", "share_of_atoms": 0.333, "formation_energy_eV_per_atom": -2.095, "structure_is_by_analogy": true}], "energy_above_that_mixture_meV_per_atom": 8}, "structure": {"cell": {"a": 7.424, "b": 12.855, "c": 8.68, "beta": 106.57}, "sites": [["Cs", "2a", 0, 0, 0], ["Cs", "4g", 0, 0.3362, 0], ["La", "2d", 0, 0.5, 0.5], ["Dy", "4h", 0, 0.167, 0.5], ["Se", "4i", 0.2165, 0, 0.6876], ["Se", "8j", 0.2361, 0.327, 0.689]], "relaxed_in": "r²SCAN+rVV10", "before_relaxation": {"source": "a calculated one from the Alexandria database", "space_group": "C2/m", "cell": {"a": 7.523, "b": 13.029, "c": 8.751, "beta": 106.66}, "sites": [["Cs", "2a", 0, 0, 0], ["Cs", "4g", 0, 0.3353, 0], ["La", "2d", 0, 0.5, 0.5], ["Dy", "4h", 0, 0.1668, 0.5], ["Se", "4i", 0.2173, 0, 0.6865], ["Se", "8j", 0.2349, 0.3275, 0.6873]]}}, "notes_on_the_results": {"notes": ["Through its 6 Se, La shares edges with 6 Dy. Through its 6 Se, Dy shares edges with 3 La and 3 Dy. That count leaves out Cs.", "No moments survive from a start with parallel spins.", "The band gap is indirect, from Γ to the zone-boundary point k = (0, 1, 0). The least direct gap lies at a point near k = (0.5, 0.39, −0.5). Here k is in the reciprocal axes of the conventional cell."], "on_the_method": {"known_error": "On compounds with a large volume per atom in our tests, it missed measured formation enthalpies by 0.06 eV per atom and volumes by 1.7% on average. Its competing phases and elements may have used any of our builds. Put on one zero, their energies agreed within 0.13 meV per atom in nine of ten, but about one magnetic run in fifty ended in another state."}}, "run_times": {"relaxation_and_ground_state": ["The learned potential PET-OMat, first guess at the structure, which DFT may not use (12 atoms): 7 s on 4 vCPUs (AMD EPYC).", "Our DFT code, r²SCAN+rVV10 single point (12 atoms, 3×3×3 k-mesh, spin-polarised): 46 s on 4 vCPUs (Intel Xeon).", "Our DFT code, r²SCAN+rVV10 single point (12 atoms, 100 k-points): 10 s on 16 vCPUs (Intel Xeon).", "Our DFT code, r²SCAN+rVV10 relaxation (12 atoms, 3×3×3 k-mesh, 4 steps): 10 s on 16 vCPUs (Intel Xeon).", "Our DFT code, r²SCAN+rVV10 single point with band energies, 3 runs (12 atoms, 3×3×3 k-mesh): from 14 s (bands at 77 k-points) to 17 s (bands at 36 k-points) on 16 vCPUs (Intel Xeon), summing to 45 s.", "Together these used 21 vCPU-minutes."]}}